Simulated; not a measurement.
{"formula": "AlPO4", "space_group": "P6_3mc", "property": "piezoelectric response", "method": {"name": "r²SCAN, from the Berry phases and stresses of strained cells, the Born charges and the vibrations at Γ, at 0 K", "program": "dft", "known_error": "In our tests of r²SCAN on three crystals like wurtzite, d₃₃ was 2 to 20% from the measured one, and a soft crystal's coefficients, or those whose electrons' and atoms' parts largely cancel, can be much further off."}, "notes": ["The remaining notes are on the crystal's structure and ground state.", "The gap in r²SCAN is typically 20 to 30% too narrow, by our tests."], "caution": "The crystal's structure or ground state is in some doubt; see the notes after the results.", "values": {"largest_longitudinal_e_C_per_m2": null, "largest_longitudinal_d_pC_per_N": null, "largest_shear_d_pC_per_N": null, "size_of_hydrostatic_d_pC_per_N": null, "largest_longitudinal_g_mV_m_per_N": null, "largest_thickness_coupling_k2_percent": null, "largest_shear_thickness_coupling_k2_percent": null, "largest_clamped_film_e31f_C_per_m2": null, "largest_harvesting_figure_GPa": null, "e_C_per_m2": null, "d_pC_per_N": null}, "structure": {"cell": {"a": 5.299, "c": 8.641}, "sites": [["Al", "2b", "1/3", "2/3", 0], ["P", "2b", "1/3", "2/3", 0.3753], ["O", "2b", "1/3", "2/3", 0.1996], ["O", "6c", 0.4893, 0.5107, 0.4339]], "relaxed_in": "r²SCAN", "starting_structure": "a calculated one from the Materials Project"}, "ground_state": {"method": "r²SCAN", "program": "dft", "energy_above_hull_meV_per_atom": 25, "magnetic_order": "none"}, "notes_on_the_results": {"notes": ["No reliable coefficients were found. A vibration at Γ is imaginary, at 84i cm⁻¹, so in r²SCAN the crystal would distort, unless zero-point motion or heat holds it. The response to a strain is given only at a minimum. That vibration's kinetic energy is 100% O. Moving the atoms along the vibration at 84i cm⁻¹ would lower the space group to P31c.", "The remaining notes are on the crystal's structure and ground state.", "The crystal lies 25 meV per atom above another structure of this formula, a measured one (COD 9010367) in space group P3_121."]}, "run_times": {"this_property": ["r²SCAN DFPT Γ-point phonons, permittivity and Born charges with their ground state (12 atoms, 75 k-points, further k-points of its own for the field's response): 19 s on 16 vCPUs (Intel Xeon)."]}}